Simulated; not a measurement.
{"formula": "FeSb3(PO4)6", "space_group": "R3", "property": "magnetic ordering temperature, exchange couplings and magnons", "method": {"name": "r²SCAN+U (U = 2.5 eV on Fe) fit to collinear orders' energies, with a classical Monte Carlo", "program": "The DFT code and UppASD 6.0.2", "known_error": "On oxides and fluorides with a U it was mostly too low, and came within a quarter of the measured ordering temperature for 7 of 9 in our first test but only 1 of 11 in a second, where it gave 0.1 to 2 times the measured one, and it was far too high for a ferromagnetic iodide."}, "notes": ["These values belong to the calculated collinear order, which may well not be the real one, and another order would have others.", "The couplings are from the energies of collinear orders, with the relaxed crystal held. 6 runs were made, in cells of up to 68 atoms. The k-meshes have 12 to 16 points.", "The model leaves out anisotropy, which can hold a collinear order against a small gain.", "The Curie–Weiss temperature is much rougher than an ordering temperature, and can have the wrong sign where couplings compete.", "A coupling's neighbours are the number of such pairs that an atom of its first site has, on average.", "With the same couplings, quantum spins S would have mean-field and Curie–Weiss temperatures (S + 1)/S times as large as these classical ones.", "With a U the couplings and magnons may still be too strong. Classical spins order too low, which can hide that in the temperature.", "The values leave out spin–orbit coupling.", "The remaining notes are on the crystal's structure and ground state.", "In our tests on oxides, the gap in r²SCAN with a U missed measured ones by 0.5 eV on average, and was about as often too wide as too narrow.", "r²SCAN+U can choose the wrong magnetic order, or give one to a crystal that really has none."], "caution": "Some of these results are doubtful; see the notes after them.", "values": {"curie_temperature_K": null, "mean_field_temperature_K": null, "curie_weiss_temperature_K": -0.54, "model_keeps_the_order": false, "magnon_bandwidth_meV": null, "mean_spins_with_what_they_induce_μB": {"Fe": 5.0}, "chief_couplings": [{"pair": "Fe–Fe", "distance_Å": 8.29, "neighbours": 6, "J_meV": -0.01}, {"pair": "Fe–Fe", "distance_Å": 8.87, "neighbours": 6, "J_meV": -0.01}]}, "structure": {"cell": {"a": 8.29, "c": 22.41}, "sites": [["Fe", "3a", 0, 0, -0.0006], ["Sb", "3a", 0, 0, 0.2087], ["Sb", "3a", 0, 0, 0.5079], ["Sb", "3a", 0, 0, 0.715], ["P", "9b", 0.0418, 0.6669, 0.2743], ["P", "9b", 0.0488, 0.3788, 0.7743], ["O", "9b", 0.0084, 0.2006, 0.0504], ["O", "9b", 0.0371, 0.8288, 0.9477], ["O", "9b", 0.0805, 0.8597, 0.5582], ["O", "9b", 0.0925, 0.8692, 0.2583], ["O", "9b", 0.1489, 0.6881, 0.3329], ["O", "9b", 0.1669, 0.4689, 0.4365], ["O", "9b", 0.193, 0.4421, 0.826], ["O", "9b", 0.1929, 0.4462, 0.1246]], "relaxed_in": "r²SCAN+U (U = 2.5 eV on Fe)", "starting_structure": "a calculated one from the Alexandria database"}, "ground_state": {"method": "r²SCAN+U", "program": "dft", "energy_above_hull_meV_per_atom": 0, "magnetic_order": "ferromagnetic", "kind_of_order_is_decided_in_this_method": false}, "notes_on_the_results": {"notes": ["They are fitted to E = −Σ J e·e over pairs of unit vectors, so a positive J favours parallel spins. There are 2 couplings, out to 8.9 Å, which take in those of longer bonds. The fit misses the energies by 0.00 meV per spin, where those energies span 0.09 meV per spin. One of the orders lies 0.09 meV per spin below the calculated order.", "All of one atom's couplings add up to: Fe −0.14 meV.", "Cooled in UppASD, the model ends in a spiral or canted state, 0.09 meV per spin below this order. In that state the Fe–Fe pairs at 8.29 Å that are parallel in this order have a mean cosine of −0.37, and the Fe–Fe pairs at 8.87 Å that are parallel in this order have a mean cosine of −0.29.", "In a classical Monte Carlo (UppASD) the cooled state orders at 0.06 K, against 0.18 K in mean field. Since that state isn't the collinear order that was calculated, neither of its temperatures is given as a value. Many other orders have almost the same energy, and the order in which the simulated sample began may only be frozen in, so the Monte Carlo's figure is an upper bound.", "The remaining notes are on the crystal's structure and ground state.", "The magnetic order is undecided, since the lowest states are too close to rank with confidence. The spins lie 8.3 Å or more apart and hardly couple, so they would be paramagnetic at all but the lowest temperatures."]}, "run_times": {"this_property": ["r²SCAN+U single point, 6 runs (68 atoms, spin-polarised): from 15 s (16 k-points) to 36 s (12 k-points) on 16 vCPUs, summing to 2.2 min.", "UppASD, classical Heisenberg Monte Carlo temperature scan with the model's ground state (1 spin and 6 couplings per cell, supercells of some thousands of spins): 31 s on 16 vCPUs (AMD EPYC).", "Together these used 44 vCPU-minutes."]}}